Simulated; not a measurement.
{"material": "amorphous As₁₇Ge₁₆Se₆₇", "family": "infrared chalcogenide glasses", "design": {"base": "Se", "second": "As", "second_percent": 17, "third": "Ge", "third_percent": 16, "fourth": null, "fourth_percent": 0}, "nominal_atomic_percent": {"As": 17.0, "Ge": 16.0, "Se": 67.0}, "method": "A learned potential (a NEP) cooled 6 melts of about 100 atoms (starting temperature 1200 K) at 0.7 K/ps, under 0.3 GPa, and another, PET-MAD, annealed them. r²SCAN+rVV10 then relaxed each glass's atoms and volume at 0 K. The melts were cooled under a load, which was chosen to bring six trial glasses near their measured densities. So fast a quench leaves more disorder than a real glass has, and the composition may really crystallise or unmix. VASP then calculated the cells in r²SCAN+rVV10 at one k-point, without spin. A cell counts as relaxed if no force is over 0.15 eV/Å. A learned potential proposes how the ions follow a strain or a field, and directions in which it slides are pinned. That can leave one cell's modulus a fifth too high. The moduli are Voigt's averages, an upper bound. Neighbours are counted within 0.4 Å of the sum of their covalent radii but not across four-membered rings, and their means are over the atoms. The mean bond length averages each kind of bond's median. The formation energy is from the elements' crystals and molecules, whose runs had their own cutoff and k-meshes, with no correction. The electrons' responses are plain r²SCAN's. The spectrum is of independent electrons on a finer mesh, with the empty bands raised by HSE06's shift. Tauc's line is fitted where α is 100,000 to 400,000 per cm. The index is at 1550 nm, from that spectrum alone. The index leaves out the defects' absorption, below the Tauc gap or under 0.25 eV in r²SCAN. A nearly gapless cell's index can be a fifth from the others'.", "check_against_measurements": {"summary": "Against measurements on chalcogenide films and glasses, this method's mean error, and its root-mean-square error in a change, were: density 3% low and 4% (32 cases, and 1 with no value); Young's modulus 14% low and 20% (32 cases); index 7% high and 11% (18 cases); dielectric constant κ 4% high and 24% (8 cases, and 2 with no value); Tauc gap 22% low and 29% (27 cases). Over amorphous materials of all sorts, they were 1% high and 2% for 50 bond lengths, and 1% high and 13% for 53 coordination numbers. Between like materials the Tauc gap did no better than predicting no change. There were too few cases to judge dielectric constant κ. No formation energy or thermal conductivity was compared.", "properties": {"density": {"bar": "met", "least_change_taken_as_resolved": "10%"}, "Young's modulus": {"bar": "missed, with an error in a change of 20%, against a bar of 13% and 44% for predicting no change", "least_change_taken_as_resolved": "22%"}, "refractive index": {"bar": "missed, with an error in a change of 11%, against a bar of 3.5% and 22% for predicting no change", "least_change_taken_as_resolved": "13%"}, "mean bond length": {"bar": "missed, with an error in a change of 2.7% among films, against a bar of 2% and 22% for predicting no change", "least_change_taken_as_resolved": "4%"}, "mean coordination number": {"bar": "missed, with an error in a change of 13% (15% among films), against a bar of 10% and 69% for predicting no change", "least_change_taken_as_resolved": "17%"}}, "failed": {"Tauc gap, between like materials": "an error in a change of 29%, against a bar of 9% and 24% for predicting no change"}}, "remarks": ["Tauc's line is fitted to the cells' mean r²SCAN spectrum of independent electrons, raised by that much, where α is 100,000 to 400,000 cm⁻¹."], "density_g_per_cm3": {"mean": 4.254, "standard_error": 0.018, "cells": 6}, "youngs_modulus_gpa": {"mean": 13.925, "standard_error": 0.209, "cells": 6}, "refractive_index": {"mean": 2.602, "standard_error": 0.013, "cells": 4}, "static_dielectric_constant": {"mean": 9.599, "standard_error": 0.487, "cells": 4}, "tauc_gap_ev": {"mean": 1.655, "standard_error": 0.041, "cells": 4}, "mean_coordination": {"mean": 2.497, "standard_error": 0.005, "cells": 6}, "mean_bond_length_angstrom": {"mean": 2.398, "standard_error": 0.001, "cells": 6}, "formation_energy_ev_per_atom": {"mean": -0.116, "standard_error": 0.002, "cells": 6}, "reuss_lower_bound_on_youngs_modulus_gpa": 12.06, "neighbours": {"As": {"As": {"number": 0.039, "median_distance_angstrom": 2.51}, "Se": {"number": 2.971, "median_distance_angstrom": 2.432}}, "Ge": {"Se": {"number": 3.99, "median_distance_angstrom": 2.379}}, "Se": {"As": {"number": 0.754, "median_distance_angstrom": 2.432}, "Ge": {"number": 0.953, "median_distance_angstrom": 2.379}, "Se": {"number": 0.303, "median_distance_angstrom": 2.352}}}, "spectrum": {"note": "Near and below the gap it includes the defect states that so fast a quench leaves.", "photon_energy_ev": [0.7, 1.2, 1.7, 2.2, 2.7, 3.2, 3.7, 4.2, 4.7], "epsilon_2": [0.0, 0.0, 0.172, 1.321, 3.929, 5.877, 7.092, 7.53, 7.672]}, "notes_on_the_results": {"remarks": ["HSE06's highest filled and lowest empty levels at Γ, which may be a defect's, lie 1.48, 1.44, 1.53, 2.01 eV apart in the cells. It puts the six levels on each side of the gap 0.56 eV further apart, on average, than r²SCAN does.", "The cells' own indices are 2.616, 2.620, 2.608, 2.562, and those cells' mean density is 4.273 g/cm³."]}, "run_times": ["melt and quench on a learned NEP in LAMMPS, and an anneal on PET-MAD-S 1.6, 6 runs (97 to 103 atoms): 1,242 to 1,431 s each on 4 vCPUs (AMD EPYC).", "r²SCAN+rVV10 relaxation in VASP, 6 runs (97 to 103 atoms): 493 to 4,896 s each on 16 vCPUs (AMD EPYC, Intel Xeon).", "r²SCAN response to a field in VASP, 4 runs (97 to 103 atoms): 1,890 to 2,757 s each on 16 vCPUs (AMD EPYC).", "r²SCAN+rVV10 force constants in VASP, 4 runs (97 to 103 atoms): 603 to 766 s each on 16 vCPUs (AMD EPYC, Intel Xeon).", "r²SCAN+rVV10 elastic constants in VASP, 6 runs (97 to 103 atoms): 705 to 1,180 s each on 16 vCPUs (AMD EPYC, Intel Xeon).", "HSE06 levels in VASP, 4 runs (97 to 103 atoms): 211 to 236 s each on 16 vCPUs (AMD EPYC, Intel Xeon).", "r²SCAN optical spectrum in VASP, 4 runs (97 to 103 atoms): 424 to 790 s each on 16 vCPUs (AMD EPYC, Intel Xeon)."]}